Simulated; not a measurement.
{"formula": "GdHSe", "space_group": "P-6m2", "property": "band gap", "method": {"name": "HSE06, without phonons or spin–orbit coupling", "program": "dft", "known_error": "In our tests on 150 semiconductors to which it gave 1 to 4 eV, HSE06 missed the measured gap by 0.3 eV on average, and was up to about 1 eV too narrow in ionic ones."}, "notes": ["Whether the gap is direct is judged in the zone of the magnetic cell, which is twice as large as the crystal's primitive cell and folds its bands.", "HSE06 with spin–orbit coupling isn't set up here for magnets.", "The remaining notes are on the crystal's structure and ground state.", "r²SCAN can choose the wrong magnetic order, or give one to a crystal that really has none."], "caution": "The crystal's structure or ground state is in some doubt; see the notes after the results.", "structure": {"cell": {"a": 3.882, "c": 3.954}, "sites": [["Gd", "1a", 0, 0, 0], ["H", "1c", "1/3", "2/3", 0], ["Se", "1f", "2/3", "1/3", 0.5]], "relaxed_in": "r²SCAN", "starting_structure": "a calculated one from the Materials Project"}, "values": {"band_gap_eV": 2.34, "gap_type": "indirect", "least_direct_gap_eV": 2.88, "band_gap_with_spin_orbit_eV": null}, "ground_state": {"method": "r²SCAN", "program": "dft", "energy_above_hull_meV_per_atom": 0, "band_gap_eV": 1.96, "magnetic_order": "antiferromagnetic"}, "notes_on_the_results": {"notes": ["The remaining notes are on the crystal's structure and ground state.", "Learned potentials relaxed some other structures of this formula and put them higher, and DFT didn't calculate them, so one may still be lower."]}, "run_times": {"this_property": ["HSE06 single point with band energies (6 atoms, 64 k-points, bands at 1 k-point, spin-polarised): 12 s on 16 vCPUs (AMD EPYC).", "PBEsol+U single point (6 atoms, 24 k-points, spin-polarised): 3 s on 4 vCPUs (AMD EPYC).", "HSE06 single point (6 atoms, 64 k-points, spin-polarised): 12 s on 16 vCPUs (Intel Xeon).", "Together these used 6.6 vCPU-minutes."]}}